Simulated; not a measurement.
{"step": "Co(CH2CHCH2)(CO)3* → Co(CO)3* + CH2CHCH2*", "covered_by": "CH3*, 8 in the cell, or 5.4 a nm²", "face": "CoSi₂(111)", "about": "Part of a network of reactions for the thermal atomic layer deposition of CoSi2 on itself. The slab was cut from the crystal at rev-vdW-DF2's lattice (a = 5.349 Å), and is 10.7 Å thick, with its lowest 50% of atoms held and Si outermost. In rev-vdW-DF2 it had the lowest surface energy of 18 endings of 9 low-index faces that aren't polar, each in its smallest cell, at chemical potentials midway between those of the film's equilibria with its two neighbouring solids. In rev-vdW-DF2's tests of this slab with Cl, CO and an adatom, a finer k-mesh than the energies' moved an energy of adsorption by up to 0.02 eV (1.6%), a wider cell (where the site was the same) by 0.01 eV (1.2%), and more held layers by 0.09 eV (7.5%), where the percentages are of those energies' mean size.", "method": "Plane-wave PAW DFT in our DFT code. rev-vdW-DF2 made the structures and vibrations, from starts that learned potentials proposed, and r²SCAN+rVV10, optB88-vdW and RPBE are single points on those structures. optB88-vdW is close kin to rev-vdW-DF2, so their agreement shows little. RPBE has no dispersion, so it binds large fragments too weakly, to the slab and to each other. A star marks what is adsorbed. Energies are electronic, with no zero-point energy unless they say so. PET-MAD ran with D3 dispersion. The slab is Co48Si96, with its lowest 72 atoms held, in a cell of 1.49 nm² by 30 Å, with a dipole correction. Its k-mesh is 2×2 shifted for structures and 3×3 shifted for energies, which are extrapolated from a Gaussian smearing of 0.2 eV. Each energy had a search for lower electronic states. rev-vdW-DF2's also tested for a magnet, and the other methods have spin only where it found one. In a bond or a structure the slab's atoms are marked (s) and the layer's (l), and z is from the slab's highest atom under the layer alone. Atoms count as bonded within 1.22 times the sum of their covalent radii plus 0.1 Å, and hollows of different stacking aren't told apart. Wavenumbers are with the slab held still, so by the reduced mass the stretch of a bond to one of its atoms is too low, by up to about half where that atom is much the lighter. The layer is held still too, so the stretch of a heavy atom's bond to one of its light atoms can be several times too low. The layer's copies are spectators, and whatever the equation names is added to them. Every structure has that same count, which stay whole on the slab but are arranged anew, and its energy is taken against the layer alone, as its own search arranged it, which needn't be the lowest way. What is added can squeeze the spectators into the rest of a small cell, which can cost more than on a wide face at this coverage. Only a metal atom that is added, bare or in a complex, may bond to spectators, and not if one of its ligands is their like. Any other bond to one counts as another species, and so as another step. Whether such a layer would form, or last at a process's temperature, isn't tested here. Each reactant and product is at its lowest found, in a cell of its own with the whole layer. But Co(CH2CHCH2)(CO)3* was sought by landing the free molecule, so a lower form may lie behind a barrier. A path may pass through such a form, and the values still count from the given one.", "the_layer_alone_in_rev-vdW-DF2": {"copies_by_their_bonds": {"C to 1 Si": 8}, "it_rebuilds_the_face": "It moves atoms of the slab by up to about 0.9 Å."}, "search": "The learned potential PET-MAD began 32 scans, tried tops in 96 further arrangements of the spectators, and refined the lowest. Another search began from a low pose of Co(CH2CHCH2)(CO)3* that DFT had relaxed. DFT tried only the lowest few paths, and a lower one may exist. Moves between sites, of the spectators too, are taken to be faster than the step.", "known_errors": ["Against 15 barriers of small molecules on Ru, Rh, Ir and NiAl, derived from measurements (three are those of functionals that match molecular beams, one of them RPBE), the mean absolute error was 0.41 eV (46% of the mean size) in rev-vdW-DF2, 0.50 (55%) in r²SCAN+rVV10, 0.35 (39%) in optB88-vdW and 0.16 (18%) in RPBE. On average rev-vdW-DF2 put the 7 from the gas 0.56 eV (77%) too low, the 5 splittings on the surface 0.29 eV (31%) too low and the 3 recombinations 0.28 eV (22%) too high. In rev-vdW-DF2, 29 differences between them of over 0.2 eV (0.87 on average) were 58% off, and 86% had the right sign. So rev-vdW-DF2 missed our pass mark (0.2 eV and 25%, with differences under 50% off and 85% right in sign). RPBE met it. Trends between faces are barely tested. No measured case had a halogen, a precursor or a large ligand, or was on Mo or a silicide.", "In all 26 whole reactions that were checked against tabulated enthalpies (of metal halides, carbonyls and RuO₄), all four methods put the way from the gaseous precursor to the film too far uphill, by a mean 1.6 to 1.9 eV a molecule (47% to 57% of the mean size). Their spread doesn't show this error, and how it's shared among the steps is unknown.", "That check is of clean faces. Among spectators only two values were checked, water's binding among O on Ru and CO's barrier to burning among O on Rh (with 0.44 of a layer, against the measured 0.5), and the mean absolute error was 0.18 eV (20% of the mean size) in rev-vdW-DF2, 0.33 (37%) in r²SCAN+rVV10, 0.18 (21%) in optB88-vdW and 0.27 (30%) in RPBE. These are too few for a pass.", "A lower arrangement may exist. A fragment that is no step's reactant has seldom had such a start.", "It found one for 1 of the 2 that had none.", "In 14 random cases with no spin in the narrower cells, VASP's r²SCAN+rVV10 gave the saddles' heights over their two ends within 0.008 eV of this program's on average (1.0% of their mean size), and 0.04 eV at worst."], "outcome": "On the lowest proposed path DFT couldn't converge this step's saddle, so the barrier is only an estimate, which may be too high or too low. The top is no stationary point: DFT relaxed it with its reacting coordinates held where PET-MAD's path was highest, and with springs on any other bond within the adsorbate that was about to part. Its distances from the slab were held too, as a first relaxation slid away from that point or was otherwise unsound. ", "top_above_the_reactants_eV": {"clean": {"rev-vdW-DF2": 0.87, "r²SCAN+rVV10": 0.89, "optB88-vdW": 0.86, "RPBE": 1.08}}, "top_above_the_free_molecule_eV": {"clean": {"rev-vdW-DF2": 0.31, "r²SCAN+rVV10": 0.27, "optB88-vdW": 0.17, "RPBE": 1.37}}, "in_rev-vdW-DF2": {"apart": {"Co(CH2CHCH2)(CO)3*": "Co to 1 Co and 1 Si; C to 1 Si; C to 1 Co and 1 Si; O to 1 Si"}, "at_the_top": {"bonds_to_the_slab_Å": {"Co1–Si(s)": [2.4], "Co1–Co(s)": [2.62], "C2–Si(s)": [1.91], "C10–Co(s)": [1.81], "C10–Si(s)": [2.13], "O11–Si(s)": [1.8]}, "own_bonds_Å": {"C2–C5": 1.49, "C5–C7": 1.34, "Co1–C10": 1.8, "C10–O11": 1.29, "Co1–C12": 1.75, "C12–O13": 1.15, "Co1–C14": 1.76, "C14–O15": 1.16}, "bader_charge_e": -1.56, "bader_charges_e": {"Co1": 0.48, "C2": -0.63, "C5": -0.0, "C7": -0.09, "C10": 0.27, "O11": -1.29, "C12": 0.96, "O13": -1.11, "C14": 0.88, "O15": -1.12}, "work_function_eV": {"the_layer_alone": 4.21, "with_it": 4.39}, "wavenumbers_cm-1": "50 56 64 73 90 112 116 124 154 173 180 190 212 354 386 398 419 443 460 491 520 530 549 561 582 715 719 862 918 979 1010 1109 1198 1285 1317 1365 1383 1615 1970 2011 2919 2946 3002 3010 3097", "to_the_nearest_spectators_Å": ["H3–H(l) 2.10", "H4–H(l) 2.24", "H3–C(l) 2.42"], "structure_Å": "Co1 0.00 0.00 2.16; C2 2.47 2.42 2.03; H3 3.25 3.20 2.00; H4 2.96 1.57 2.53; C5 1.35 2.92 2.88; H6 1.67 3.46 3.78; C7 0.03 2.75 2.70; H8 -0.70 3.11 3.42; H9 -0.38 2.25 1.81; C10 1.37 -0.90 1.39; O11 2.11 -1.91 1.70; C12 0.96 -0.03 3.62; O13 1.61 -0.10 4.57; C14 -1.50 -0.40 2.98; O15 -2.35 -0.77 3.68; Co(s) 1.10 -0.11 -0.22; Si(s) -1.24 -0.10 0.11; Si(s) 2.20 1.96 0.20; Si(s) 2.23 -2.16 -0.08; H(l) 2.89 5.23 2.40; H(l) 4.29 -0.22 2.25; C(l) 5.60 3.77 1.91"}}, "notes": ["Co(CH2CHCH2)(CO)3* is bound differently on the clean face (no bond to the slab), so the two faces' values are of unlike states.", "On the clean face, the reactants are still whole on both sides of the saddle, so it only changes how they're bound.", "In RPBE the reactant lies above the free molecule at this structure, so barriers and rates from that state mean little there."], "doubts": ["The barrier to getting through the layer from the gas has no estimate here, and may be what limits this step.", "Some of these results are doubtful; see the notes after them."], "notes_on_the_results": {"doubts": ["Co(CH2CHCH2)(CO)3*, with the layer, moves an atom of the slab by about 0.94 Å, so it doesn't simply lie on the face as that was cut.", "The top, with the layer, moves an atom of the slab by about 0.93 Å, so it doesn't simply lie on the face as that was cut.", "Another path has a saddle in rev-vdW-DF2, at +1.47 eV from this top."]}, "run_times": ["a search for a fragment's layers with the learned potential PET-MAD (224 atoms): 6,232 s on 16 vCPUs (AMD EPYC).", "anneals by molecular dynamics, and relaxations with a learned potential, and not DFT (176 atoms): 115 s on one shared H100.", "relaxations with a learned potential, and not DFT (176 atoms): 1 s on one shared H100.", "rev-vdW-DF2 relaxation of a slab in our DFT code, 5 runs (176 atoms): 101 to 606 s each on 16 vCPUs (AMD EPYC, Intel Xeon).", "rev-vdW-DF2 single point on a slab in our DFT code, with a search for lower electronic states, 4 runs (176 to 191 atoms): 54 to 1,195 s each on 16 vCPUs (AMD EPYC, Intel Xeon).", "a search for a fragment's poses with the learned potential PET-MAD (159 atoms): 2,189 s on 16 vCPUs (AMD EPYC).", "a search for a step's saddles with the learned potential PET-MAD, 3 runs (159 to 191 atoms): 5,048 to 7,502 s each on 16 vCPUs (AMD EPYC, Intel Xeon).", "a search for a fragment's poses among spectators with the learned potential PET-MAD (191 atoms): 1,992 s on 16 vCPUs (Intel Xeon).", "rev-vdW-DF2 search for a saddle and its ends in our DFT code, with the learned potential PET-MAD choosing the steps, 2 runs (191 atoms): 2,709 to 10,952 s each on 16 vCPUs (Intel Xeon).", "r²SCAN+rVV10 single point on a slab in our DFT code, with a search for lower electronic states, 2 runs (176 to 191 atoms): 290 to 305 s each on 16 vCPUs (AMD EPYC).", "optB88-vdW single point on a slab in our DFT code, with a search for lower electronic states, 2 runs (176 to 191 atoms): 122 to 145 s each on 16 vCPUs (AMD EPYC, Intel Xeon).", "RPBE single point on a slab in our DFT code, with a search for lower electronic states, 2 runs (176 to 191 atoms): 73 to 102 s each on 16 vCPUs (AMD EPYC, Intel Xeon).", "rev-vdW-DF2 relaxation of a held top in our DFT code, with the learned potential PET-MAD choosing the steps (191 atoms): 200 s on 16 vCPUs (AMD EPYC).", "rev-vdW-DF2 force constants of an adsorbate by finite differences in our DFT code, 3 runs (191 atoms): 937 to 2,471 s each on 16 vCPUs (AMD EPYC, Intel Xeon)."]}